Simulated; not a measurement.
{"formula": "Rb2NaBiBr6", "space_group": "P2_1/c", "property": "Bader charges", "method": {"name": "r²SCAN+rVV10, with Bader's analysis of the density", "program": "our DFT code", "known_error": "In our tests on over 100 crystals, our DFT code's and VASP's mean charges of an element differed by 0.01 e in the median, and by about 0.3 e at most, in perchlorates, where our DFT code's match a calculation with all the electrons."}, "notes": ["A Bader charge is not an oxidation state: in a salt it's usually smaller, and in an alloy it also counts how the atoms share the space.", "Our own script averages the atoms' charges, and gives any maximum of the density on a bond between two like atoms of a non-metal or metalloid to those atoms.", "The values leave out spin–orbit coupling.", "The remaining notes are on the crystal's structure and ground state.", "Without spin–orbit coupling, the gap in r²SCAN+rVV10 of a compound of Pb, Bi or Po can be far wider than the real one, as it is in PbTe and Bi₂Te₃.", "With spin–orbit coupling a gap in r²SCAN+rVV10 is usually too narrow, so it needn't be nearer the real one than the gap without."], "caution": "The crystal's structure or ground state is in some doubt; see the notes after the results.", "values": {"mean_charges_e": {"Rb": 0.86, "Na": 0.87, "Bi": 1.54, "Br": -0.69}, "mean_basin_volumes_Å3": {"Rb": 28.9, "Na": 9.4, "Bi": 21.6, "Br": 42.1}}, "structure": {"cell": {"a": 7.598, "b": 8.121, "c": 13.428, "beta": 123.96}, "sites": [["Rb", "4e", 0.2207, 0.0811, 0.7501], ["Na", "2a", 0, 0, 0], ["Bi", "2d", 0.5, 0, 0.5], ["Br", "4e", 0.145, 0.19, 0.4554], ["Br", "4e", 0.2726, 0.6986, 0.4579], ["Br", "4e", 0.3408, 0.012, 0.251]], "relaxed_in": "r²SCAN+rVV10", "starting_structure": "a calculated one from the Alexandria database"}, "ground_state": {"method": "r²SCAN+rVV10", "program": "our DFT code", "energy_above_hull_meV_per_atom": 7, "magnetic_order": "none"}, "notes_on_the_results": {"notes": ["The remaining notes are on the crystal's structure and ground state.", "Learned potentials relaxed some other structures of this formula and put them higher, and DFT didn't calculate them, so one may still be lower."]}, "run_times": {"this_property": ["Our DFT code, r²SCAN+rVV10 single point with Bader charges (20 atoms, 60 k-points): 13 s on 16 vCPUs (AMD EPYC)."]}}